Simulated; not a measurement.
{"material": "amorphous HfAl₂O₅", "defect": "B in place of Al", "method": "These results are calculated by density functional theory, in the hybrid HSE06 unless a key names another functional. The film is modelled by 6 periodic cells, with no surface, which were chosen from 8 for a low energy and a wide gap. First the learned potential PET-MAD-S 1.6 quenched them from the melt at about 70 K/ps, with springs to keep hot anions from pairing. r²SCAN then aged each by keeping whichever of over 100 local disturbances lowered it, and r²SCAN+rVV10 relaxed it to zero stress. Plain r²SCAN then relaxed its atoms once more. Each site is a random Al atom of a cell. The film only relaxes about the defect, and isn't melted or annealed with it, so an impurity that was there during growth may be bonded otherwise. Our plane-wave PAW DFT code relaxed each charge at fixed volume and spin, first in r²SCAN (500 eV) from distorted starts and from the neighbouring charges' structures, and then in HSE06 (450 eV) from the best of those, at the k-point (¼, ¼, ¼), with Γ too for the band edges. Spin–orbit coupling and zero-point motion are left out. Charged cells have Kumagai and Oba's correction, and vertical levels that of Gake et al., both in our own code, with the film's dielectric constants from perturbation theory in r²SCAN, at Γ in one to three of its cells.", "known_error": "In our tests, mostly on vacancies, H and main-group guests in oxides and nitrides, a site's thermodynamic level in HSE06 moved by 0.05 eV in VASP at the same structures (root mean square), by 0.2 in a cell four times as large, and by 0.2 with 60% more starts, which moved a mean of six sites by 0.1. Most hardly moved, and a few by 1 eV or more. Those starts moved HSE06's vertical levels by 0.4 eV, and formation energies in both HSE06 and r²SCAN by 0.2, apart from two sites in Si₃N₄. Where we compared them, HSE06's gaps of such cells lay from about 1.5 eV under measured ones (SiO₂ and AlN) to about 1 over (Nb₂O₅), so whether a level near an edge is in a real film's gap isn't settled.", "check_against_measurements": "In HSE06, eleven vertical levels in amorphous oxides were 0.9 eV from measured absorption, photoemission and detrapping energies (root mean square), which misses our bar of 0.6, though an absorption also has the attraction that these leave out. The error in a change was 1.2 eV, against 2.1 for predicting none. HSE06's thermodynamic levels in two silicate glasses failed against redox potentials in melts: under 80% of pairs were in order, and changes were worse than predicting none. A melt compensates each charge and these cells don't, and the errors follow the defect's charge, by about 1 eV for each unit.", "definitions": "A level is the Fermi level at which two relaxed charges are equal in energy, whatever barrier lies between them. A vertical level keeps the atoms of its first charge, and has no attraction between electron and hole. Each method's edges are its own highest filled and lowest empty levels of the same cell with nothing added. They can be tail states, and they and the film's own traps can lie on the miscoordinated atoms that a fast quench leaves. U is the level at which a charge gains an electron less that at which it loses one. It is given only at sites where every carrier is on or beside the defect, and the spin on the B changes in both steps with no bond between anions made or broken, so its mean needn't be the difference of the mean levels. A carrier counts as spread if under about half of it lies in a sphere of 15 atoms' volume. So small a cell can't hold a shallow, hydrogen-like state. A state with no unpaired electron is spin-restricted. Each method has its own state of each charge, which is the lowest that it found, except that one with a spread carrier has to be 0.7 eV lower to count, and one with a carrier trapped elsewhere 0.5 eV. Charges that weren't tried can be lower, as the film itself can trap further carriers. A bond is any contact within 0.45 Å of the covalent radii's sum that no third atom bridges at over 80°. Formation energies have the Fermi level at the method's own valence edge, and exchange atoms with α-rhombohedral B and fcc Al. They leave out what the glass itself gained, where undoing the defect shows a gain. If the B held all the change, its formal valence would be the charge plus 3. An atom's spin or share is that in its Voronoi cell.", "charges_tried": ["+1", "0", "−1"], "site": "2 of 6", "place_angstrom": [8.09, 4.91, 1.52], "bonds_of_the_Al_that_was_there_in_r2scan": "O at 1.83, O at 1.84, O at 1.84, O at 1.91, O at 2.28, O at 2.31 Å", "the_host_cells_atoms_by_number_of_bonds_in_r2scan": {"Al": {"4": 13, "5": 8, "6": 7}, "Hf": {"6": 6, "7": 7, "8": 1}, "O": {"2": 2, "3": 49, "4": 19}}, "structure_before_relaxing_made_from_the_r2scan_host": {"lattice_angstrom": [[10.732, -0.236, -0.228], [-0.23, 10.615, 0.02], [-0.227, 0.023, 10.949]], "positions_angstrom": {"Al1": [4.7, 9.43, 9.65], "Al2": [2.92, 1.14, 8.83], "Al3": [5.49, 3.4, 0.52], "Al4": [5.31, 6.59, 3.25], "Al5": [2.24, 4.52, 8.93], "Al6": [5.73, 9.26, 7.14], "Al7": [6.22, 8.2, 0.74], "Al8": [2.58, 7.55, 4.81], "Al9": [5.25, 9.54, 4.17], "Al10": [9.05, 7.23, 0.06], "Al11": [7.95, 2.32, 3.15], "Al12": [4.5, 2.11, 3.25], "Al13": [7.86, 7.38, 3.32], "Al14": [5.04, 6.18, 6.59], "Al15": [5.91, 1.43, 9.15], "Al16": [9.43, 2.27, 7.7], "Al17": [-0.6, 1.37, 5.15], "Al18": [4.65, 0.27, 1.13], "Al19": [2.67, 4.89, 3.55], "Al20": [5.08, 3.78, 8.22], "Al21": [10.55, 3.86, 3.59], "Al22": [0.62, 2.43, 10.45], "Al23": [1.06, 1.83, 2.57], "Al24": [8.66, 4.99, 9.36], "Al25": [5.43, 4.01, 4.84], "Al26": [6.66, 6.83, 8.88], "Al27": [0.74, 5.28, 6.14], "Hf28": [8.53, -0.19, 9.1], "Hf29": [0.55, 10.45, 7.16], "Hf30": [2.9, 3.01, 6.3], "Hf31": [6.69, 1.67, 5.87], "Hf32": [3.79, 6.57, 0.07], "Hf33": [2.6, 7.97, 8.03], "Hf34": [10.46, 7.96, 4.89], "Hf35": [9.47, 9.7, 1.72], "Hf36": [1.23, 9.52, 10.48], "Hf37": [2.37, 10.08, 3.18], "Hf38": [0.43, 5.35, 0.76], "Hf39": [8.85, 2.06, 0.38], "Hf40": [9.8, 7.6, 8.19], "Hf41": [8.47, 5.2, 6.17], "O42": [7.37, 1.32, 10.04], "O43": [5.61, 3.12, 9.79], "O44": [8.56, 1.0, 2.12], "O45": [9.34, 3.96, -0.15], "O46": [6.26, 10.12, 8.63], "O47": [1.96, 6.53, 0.77], "O48": [9.52, 6.05, 1.44], "O49": [4.96, 7.33, 1.59], "O50": [9.13, 8.64, 3.42], "O51": [10.24, 9.81, 8.72], "O52": [1.07, 6.51, 4.94], "O53": [5.51, 7.72, 10.0], "O54": [2.69, 1.59, 3.19], "O55": [4.2, 3.96, 3.42], "O56": [10.38, 6.22, 6.79], "O57": [1.9, 4.11, 4.96], "O58": [4.45, 4.78, 0.48], "O59": [4.18, 9.16, 7.9], "O60": [0.35, -0.11, 5.1], "O61": [10.02, 4.21, 5.24], "O62": [8.95, 3.92, 7.9], "O63": [4.89, 0.15, 2.99], "O64": [1.16, 4.1, 10.24], "O65": [5.64, 5.45, 8.22], "O66": [8.44, 1.53, 4.71], "O67": [5.61, 9.82, 0.44], "O68": [3.46, 6.46, 3.61], "O69": [-0.24, 8.7, 0.62], "O70": [7.01, 5.95, 2.56], "O71": [1.09, 4.65, 2.64], "O72": [3.33, 3.12, 8.55], "O73": [2.4, 1.25, 7.08], "O74": [1.44, 8.68, 6.45], "O75": [8.18, 8.29, 9.41], "O76": [8.15, 6.2, 7.97], "O77": [7.16, 3.35, 1.19], "O78": [6.3, 2.51, 3.73], "O79": [7.91, 8.2, 1.21], "O80": [7.03, 3.76, 5.82], "O81": [9.57, 8.8, 6.56], "O82": [0.73, 0.12, 2.37], "O83": [0.29, 2.5, 1.15], "O84": [4.73, 2.02, 1.36], "O85": [9.45, 0.06, -0.01], "O86": [5.92, 10.25, 5.67], "O87": [3.42, 6.95, 6.39], "O88": [2.99, 6.09, 9.05], "O89": [5.65, 2.14, 7.56], "O90": [9.93, 6.18, 9.88], "O91": [-0.16, 1.77, 6.82], "O92": [1.49, 4.33, 7.38], "O93": [4.53, 2.18, 5.2], "O94": [6.24, 8.18, 3.67], "O95": [9.89, 1.83, 9.33], "O96": [4.4, 0.63, 9.7], "O97": [8.98, 3.76, 2.75], "O98": [2.82, 10.04, 1.22], "O99": [1.99, 10.06, 8.61], "O100": [8.11, 1.12, 7.39], "O101": [6.15, 7.59, 7.14], "O102": [7.46, 5.95, 10.43], "O103": [1.76, 1.18, 10.21], "O104": [3.13, 8.56, 10.18], "O105": [1.31, 8.53, 3.74], "O106": [0.9, 7.92, 9.18], "O107": [0.13, 2.37, 3.92], "O108": [3.63, 9.02, 4.52], "O109": [5.69, 5.81, 4.9], "O110": [8.69, 6.62, 4.74], "O111": [4.43, 4.34, 6.48], "B112": [8.09, 4.91, 1.52]}}, "gap_in_hse06_ev": 5.89, "gap_in_r2scan_ev": 4.81, "levels": [{"charges": "+1/0", "above_valence_edge_in_hse06_ev": 0.76, "below_conduction_edge_in_hse06_ev": 5.13, "above_valence_edge_in_r2scan_ev": 0.16, "notes_on_hse06": ["Here a carrier lies mainly on the film's atoms beyond the defect's first neighbours at charge +1, in a trap that the film has anyway or that the defect made."]}, {"charges": "0/−1", "above_valence_edge_in_hse06_ev": 5.34, "below_conduction_edge_in_hse06_ev": 0.55, "above_valence_edge_in_r2scan_ev": 4.46, "notes_on_hse06": ["Here a carrier lies mainly on the film's atoms beyond the defect's first neighbours at charge −1, in a trap that the film has anyway or that the defect made."]}], "states_in_hse06": [{"charge": "+1", "unpaired_electrons": 1, "carriers": "some trapped elsewhere in the film", "lowest_of_the_charges_tried_at_fermi_levels": "below 0.76 eV", "formation_energy_in_r2scan_ev": 2.15, "correction_included_in_hse06_ev": 0.04, "bonds_of_the_added_B": "O at 1.34, O at 1.39, O at 1.41 Å", "atoms_with_most_spin": [{"atom": "O102", "spin": 0.69, "from_the_added_atom_angstrom": 3.2, "bonds": "Al at 1.90, Al at 1.99, Al at 2.01 Å"}, {"atom": "O90", "spin": 0.25, "from_the_added_atom_angstrom": 3.7, "bonds": "Al at 1.84, Al at 1.85, Hf at 2.25, Hf at 2.32 Å"}], "other_minima": [{"uncorrected_energy_over_this_in_hse06_ev": 0.17, "unpaired_electrons": 1}], "unpaired_electrons_tried_in_either_method": [1], "starts": {"HSE06": 3, "r²SCAN": 12}, "largest_force_ev_per_angstrom": 0.013, "relaxed_positions_of_atoms_that_moved_over_0.15_angstrom": {"Al3": [5.66, 3.38, 0.57], "Al4": [4.81, 7.15, 3.48], "Al8": [2.44, 7.57, 4.89], "Al9": [5.33, 9.69, 4.15], "Al10": [9.13, 7.17, 0.29], "Al11": [7.87, 2.43, 3.01], "Al13": [7.81, 7.4, 3.6], "Al21": [10.74, 3.81, 3.76], "Al25": [5.47, 4.23, 4.71], "Al26": [6.69, 6.96, 8.8], "Hf31": [6.6, 1.78, 5.81], "Hf38": [0.46, 5.03, 0.75], "O44": [8.73, 1.02, 2.18], "O45": [9.43, 3.84, -0.33], "O47": [2.0, 6.22, 0.72], "O48": [9.63, 5.88, 1.56], "O52": [0.92, 6.56, 5.0], "O56": [10.42, 6.13, 7.0], "O58": [4.72, 4.83, 0.5], "O60": [0.19, -0.13, 5.12], "O64": [1.19, 4.0, 10.13], "O66": [8.35, 1.64, 4.65], "O68": [3.18, 6.46, 3.62], "O70": [7.59, 5.86, 2.75], "O75": [8.07, 8.33, 9.23], "O77": [7.26, 2.96, 1.31], "O80": [6.97, 3.94, 5.75], "O90": [9.81, 6.18, 9.99], "O93": [4.47, 2.03, 5.2], "O94": [6.31, 8.34, 3.62], "O97": [9.09, 3.96, 2.87], "O102": [7.57, 6.02, 10.35], "O105": [1.36, 8.64, 3.83], "O108": [3.86, 8.72, 4.25], "O109": [5.54, 6.05, 4.78], "O110": [8.65, 6.77, 5.03], "B112": [8.71, 5.22, 2.37]}}, {"charge": "0", "unpaired_electrons": 0, "lowest_of_the_charges_tried_at_fermi_levels": "above 0.76 eV and below 5.34 eV", "formation_energy_in_r2scan_ev": 2.31, "bonds_of_the_added_B": "O at 1.34, O at 1.38, O at 1.42 Å", "unpaired_electrons_tried_in_either_method": [0], "starts": {"HSE06": 1, "r²SCAN": 10}, "largest_force_ev_per_angstrom": 0.022, "relaxed_positions_of_atoms_that_moved_over_0.15_angstrom": {"Al3": [5.65, 3.38, 0.57], "Al4": [4.82, 7.14, 3.48], "Al8": [2.44, 7.56, 4.88], "Al9": [5.34, 9.68, 4.15], "Al11": [7.86, 2.42, 3.0], "Al13": [7.81, 7.39, 3.59], "Al21": [10.7, 3.82, 3.72], "Al25": [5.47, 4.23, 4.7], "Hf38": [0.45, 5.16, 0.69], "O44": [8.73, 1.01, 2.18], "O45": [9.45, 3.84, -0.3], "O47": [2.03, 6.3, 0.73], "O48": [9.56, 5.89, 1.51], "O52": [0.92, 6.57, 4.99], "O56": [10.43, 6.15, 6.96], "O58": [4.65, 4.8, 0.49], "O60": [0.17, -0.13, 5.13], "O66": [8.34, 1.64, 4.65], "O68": [3.18, 6.46, 3.61], "O70": [7.57, 5.84, 2.76], "O77": [7.25, 2.95, 1.31], "O78": [6.24, 2.65, 3.75], "O80": [6.97, 3.93, 5.76], "O93": [4.46, 2.01, 5.19], "O94": [6.32, 8.33, 3.63], "O97": [9.06, 3.95, 2.84], "O105": [1.36, 8.64, 3.85], "O108": [3.87, 8.72, 4.25], "O109": [5.54, 6.05, 4.78], "O110": [8.64, 6.77, 5.02], "B112": [8.67, 5.22, 2.33]}}, {"charge": "−1", "unpaired_electrons": 1, "carriers": "some trapped elsewhere in the film", "lowest_of_the_charges_tried_at_fermi_levels": "above 5.34 eV", "formation_energy_in_r2scan_ev": 6.78, "correction_included_in_hse06_ev": 0.18, "bonds_of_the_added_B": "O at 1.34, O at 1.38, O at 1.42 Å", "atoms_with_most_spin": [{"atom": "Hf31", "spin": 0.32, "from_the_added_atom_angstrom": 5.3, "bonds": "O at 2.07, O at 2.10, O at 2.14, O at 2.25, O at 2.29, O at 2.33, O at 2.38 Å"}, {"atom": "Al9", "spin": 0.26, "from_the_added_atom_angstrom": 5.9, "bonds": "O at 1.77, O at 1.80, O at 1.82, O at 1.86 Å"}], "other_minima": [{"uncorrected_energy_over_this_in_hse06_ev": 0.18, "unpaired_electrons": 1}], "unpaired_electrons_tried_in_either_method": [1], "starts": {"HSE06": 2, "r²SCAN": 17}, "largest_force_ev_per_angstrom": 0.024, "relaxed_positions_of_atoms_that_moved_over_0.15_angstrom": {"Al3": [5.69, 3.38, 0.52], "Al4": [4.82, 7.26, 3.54], "Al8": [2.47, 7.64, 4.93], "Al9": [5.44, 9.87, 4.17], "Al11": [7.85, 2.43, 3.0], "Al13": [7.8, 7.41, 3.65], "Al18": [4.62, 0.39, 1.0], "Al21": [10.71, 3.84, 3.72], "Al25": [5.51, 4.29, 4.67], "Hf31": [6.58, 1.68, 5.69], "Hf38": [0.46, 5.16, 0.7], "O44": [8.76, 1.04, 2.19], "O45": [9.47, 3.84, -0.29], "O47": [2.06, 6.28, 0.76], "O48": [9.57, 5.91, 1.51], "O52": [0.94, 6.61, 5.03], "O56": [10.46, 6.12, 7.02], "O58": [4.71, 4.81, 0.45], "O60": [0.15, -0.11, 5.16], "O63": [4.77, 0.24, 2.91], "O66": [8.38, 1.74, 4.67], "O68": [3.19, 6.53, 3.66], "O70": [7.59, 5.88, 2.79], "O77": [7.27, 2.95, 1.29], "O78": [6.24, 2.78, 3.71], "O80": [6.97, 3.98, 5.75], "O86": [5.87, 10.21, 5.85], "O93": [4.42, 1.99, 5.13], "O94": [6.34, 8.39, 3.64], "O97": [9.07, 3.98, 2.84], "O105": [1.39, 8.69, 3.87], "O108": [3.92, 8.81, 4.27], "O109": [5.55, 6.11, 4.8], "O110": [8.65, 6.79, 5.08], "O111": [4.48, 4.36, 6.33], "B112": [8.69, 5.25, 2.34]}}]}